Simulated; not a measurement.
{"formula": "Ta3V(PO4)6", "space_group": "P1", "property": "band gap", "method": {"name": "HSE06, without phonons or spin–orbit coupling, but for the values that name the coupling", "program": "dft", "known_error": "In our tests on seven magnetic oxides of Ti or V, HSE06's gap was 0.9 to 2.2 eV wider than the measured one."}, "notes": ["The least direct gap is taken within one spin.", "HSE06's band edges were sought on its k-mesh, at points where the ground state's bands lie at or near their edges, and where its own levels pointed to a narrower gap. So a place that symmetry doesn't fix is usually taken from those bands, and is only rough.", "Excitations within a partly filled d shell can absorb light far below this gap.", "That is with the moments along c, and is only an estimate, since a magnet's band edges may be other states in the two methods.", "Coordinates of k are in the reciprocal axes of the conventional cell.", "The remaining notes are on the crystal's structure and ground state.", "r²SCAN+U can choose the wrong magnetic order, or give one to a crystal that really has none.", "With a U, an order of the d orbitals can distort a crystal far more than it really does."], "caution": "The crystal's structure or ground state is in some doubt; see the notes after the results.", "structure": {"cell": {"a": 8.638, "b": 8.641, "c": 8.936, "alpha": 61.14, "beta": 61.14, "gamma": 60.02}, "sites": [["Ta", "1a", 0, 0, 0], ["Ta", "1a", 0.2139, 0.2167, 0.3543], ["Ta", "1a", 0.7155, 0.7182, 0.8493], ["V", "1a", 0.5013, 0.5, 0.4969], ["P", "1a", 0.1117, 0.3924, 0.6738], ["P", "1a", 0.3251, 0.8847, 0.1815], ["P", "1a", 0.3905, 0.8224, 0.6748], ["P", "1a", 0.6085, 0.3269, 0.1808], ["P", "1a", 0.8204, 0.1133, 0.6739], ["P", "1a", 0.8835, 0.6086, 0.1829], ["O", "1a", 0.0001, 0.1242, 0.51], ["O", "1a", 0.0579, 0.4272, 0.2065], ["O", "1a", 0.0667, 0.2273, 0.8425], ["O", "1a", 0.1171, 0.3671, 0.5117], ["O", "1a", 0.1422, 0.9412, 0.1472], ["O", "1a", 0.2292, 0.8598, 0.8469], ["O", "1a", 0.2896, 0.4022, 0.6505], ["O", "1a", 0.3091, 0.0555, 0.2109], ["O", "1a", 0.3445, 0.7108, 0.3404], ["O", "1a", 0.36, 0.0065, 0.5155], ["O", "1a", 0.3991, 0.6609, 0.6483], ["O", "1a", 0.4249, 0.3091, 0.2116], ["O", "1a", 0.4903, 0.8617, 0.0071], ["O", "1a", 0.5723, 0.7864, 0.6998], ["O", "1a", 0.6077, 0.3447, 0.3392], ["O", "1a", 0.6375, 0.4941, 0.0081], ["O", "1a", 0.6531, 0.2888, 0.6557], ["O", "1a", 0.7141, 0.5992, 0.3466], ["O", "1a", 0.7698, 0.1455, 0.144], ["O", "1a", 0.7862, 0.9409, 0.7003], ["O", "1a", 0.8548, 0.6413, 0.0113], ["O", "1a", 0.8649, 0.0646, 0.8421], ["O", "1a", 0.9374, 0.7718, 0.1469], ["O", "1a", 0.9403, 0.5721, 0.703]], "relaxed_in": "r²SCAN+U (U = 1 eV on V)", "starting_structure": "a guess, made by putting other elements into another crystal's structure, and relaxing or resizing it with learned potentials"}, "values": {"band_gap_eV": 3.4, "gap_type": "indirect, but nearly direct", "valence_top_at": "zone-boundary point k = (0, 0.5, 0)", "conduction_bottom_at": "near k = (0.03, 0.26, 0.03)", "least_direct_gap_eV": 3.41, "least_direct_gap_at": "near k = (0, 0.3, 0)", "band_gap_with_spin_orbit_eV": 3.4, "sizes_of_the_largest_moments_within_atomic_spheres_μB": {"V": 1.56}}, "ground_state": {"method": "r²SCAN+U", "program": "dft", "energy_above_hull_meV_per_atom": 0, "band_gap_eV": 1.78, "band_gap_with_spin_orbit_eV": 1.78, "magnetic_order": "ferromagnetic", "kind_of_order_is_decided_in_this_method": false}, "notes_on_the_results": {"notes": ["At their nearest, the two edges' k-points lie 0.23 Å⁻¹ apart.", "Both edges belong to the majority spin.", "Spin–orbit coupling doesn't change the gap in r²SCAN+U on this structure, and so is taken not to change HSE06's.", "The remaining notes are on the crystal's structure and ground state.", "The crystal's structure is within 0.1 Å of space group R3.", "The crystal's relaxation began in space group R3 with 34 atoms in the primitive cell, and didn't keep that symmetry.", "The magnetic order is undecided, since the lowest states are too close to rank with confidence. The spins lie 8.6 Å or more apart and hardly couple, so they would be paramagnetic at all but the lowest temperatures."]}, "run_times": {"this_property": ["HSE06 single point with band energies (34 atoms, 3×3×3 k-mesh, bands at 10 k-points, spin-polarised): 5.8 min on 32 vCPUs (AMD EPYC)."]}}